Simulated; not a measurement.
{"formula": "RbMnS2", "space_group": "C2/c", "property": "relaxed structure and formation energy", "method": {"name": "r²SCAN+rVV10", "program": "dft"}, "notes": ["A learned potential took the relaxation's first steps, and DFT finished it. No distortion of lower symmetry was looked for, except any that an order of spins or orbitals brings, so the crystal may be unstable against one.", "The hull is built from a list of measured and predicted phases of these elements, in the same method. Most of those were relaxed by a learned potential and then loosely by DFT, which in a few left the potential's cell as it was.", "In our tests the cohesive energies of 22 transition metals missed by 0.4 eV per atom on average, and a compound carries its elements' errors in proportion.", "A label such as Mn1 counts that element's sites, in the structure's order.", "The formation energy is relative to bcc Rb, antiferromagnetic δ-Mn (lower in r²SCAN+rVV10 than its usual form) and orthorhombic S₈.", "Its gap is called direct or indirect in the zone of the magnetic cell, which is twice as large as the crystal's primitive cell and folds its bands.", "r²SCAN+rVV10 can choose the wrong magnetic order, or give one to a crystal that really has none."], "caution": "Some of these results are doubtful; see the notes after them.", "values": {"formation_energy_eV_per_atom": -1.136, "energy_above_hull_meV_per_atom": 59, "cohesive_energy_eV_per_atom": 3.75, "band_gap_eV": 0.19, "gap_is_direct": false, "least_direct_gap_eV": 0.46, "density_g_per_cm3": 3.21, "volume_Å3_per_atom": 26.41, "magnetic_order": "antiferromagnetic", "kind_of_order_is_decided_in_this_method": false, "net_moment_μB_per_formula_unit": 0.0, "dimensions_of_bonding": 3, "is_polar": false, "nearest_neighbours_Å": {"Mn–S": 2.18, "Rb–S": 3.4}, "neighbours": {"Rb": "8 S at 3.40 to 3.59 Å", "Mn1": "4 S at 2.31 Å and 2 Mn at 2.86 Å [MnS₄ tetrahedron, angles 97 to 117°]", "Mn2": "4 S at 2.18 Å and 2 Mn at 2.86 Å [MnS₄ tetrahedron, angles 105 to 112°]", "S1": "2 Mn at 2.18 and 2.31 Å (79° apart) and 4 Rb at 3.41 to 3.59 Å", "S2": "2 Mn at 2.18 and 2.31 Å (79° apart) and 4 Rb at 3.40 to 3.59 Å"}, "shortest_distances_of_other_pairs_Å": {"Rb–Mn": 3.89}, "lowest_mixture_of_other_formulas": [{"formula": "Rb2Mn3S4", "space_group": "Ibam", "share_of_atoms": 0.75, "formation_energy_eV_per_atom": -1.315, "structure_is_from": "the Materials Project"}, {"formula": "Rb2S5", "space_group": "P2_12_12_1", "share_of_atoms": 0.146, "formation_energy_eV_per_atom": -0.74, "structure_is_from": "the Materials Project"}, {"formula": "Rb2S3", "space_group": "Cmc2_1", "share_of_atoms": 0.104, "formation_energy_eV_per_atom": -0.976, "structure_is_from": "the Materials Project"}], "energy_above_that_mixture_meV_per_atom": 59}, "structure": {"cell": {"a": 5.713, "b": 12.886, "c": 11.823, "beta": 103.77}, "sites": [["Rb", "8f", 0.1789, 0.1252, 0.1065], ["Mn", "4e", 0, 0.3752, 0.25], ["Mn", "4e", 0, 0.8754, 0.25], ["S", "8f", 0.1797, 0.2202, 0.6442], ["S", "8f", 0.2154, 0.4707, 0.1442]], "relaxed_in": "r²SCAN+rVV10", "before_relaxation": {"source": "a guess, made by putting other elements into another crystal's structure, and relaxing or resizing it with learned potentials", "space_group": "Immm", "cell": {"a": 5.436, "b": 6.866, "c": 11.596}, "sites": [["Rb", "4i", 0, 0, 0.3226], ["Mn", "4e", 0.2519, 0, 0], ["S", "4g", 0, 0.2518, 0], ["S", "4j", 0.5, 0, 0.1518]]}}, "notes_on_the_results": {"notes": ["The crystal's structure is within 0.1 Å of space group Fddd.", "The crystal's relaxation began in space group Immm with 8 atoms in the primitive cell, and didn't keep that symmetry.", "Through its 4 S, each Mn shares edges with 2 Mn. That count leaves out Rb.", "Another structure of this formula, one built by analogy with a form of RbFeS₂, in space group C2/c, lies 8 meV per atom below the crystal. That structure has a formation energy of −1.145 eV per atom and 27.3 Å³ per atom, and is listed with 8 atoms in its primitive cell. On its own mesh of k-points, that structure's gap is 0.4 eV in r²SCAN+rVV10 (a full calculation may find another magnetic order, and a gap that differs by about 1 eV).", "The magnetic order is undecided, since the orders that were compared may have ended in different structures or states.", "Against the structure on which the magnetic orders were first compared, the lowest one's relaxation strains the crystal by up to 9.6% and shifts atoms by up to 0.89 Å.", "Calculated moments can open a gap as narrow as this crystal's in one that is really a metal, as r²SCAN's do in TaSe₂, though a real gap may also be wider."], "on_the_method": {"known_error": "On compounds with a large volume per atom in our tests, it missed measured formation enthalpies by 0.06 eV per atom and volumes by 1.7% on average. Its competing phases and elements may have used any of our builds. Put on one zero, their energies agreed within 0.13 meV per atom in nine of ten, but about one magnetic run in fifty ended in another state."}}, "run_times": {"relaxation_and_ground_state": ["The learned potential PET-OMat, first guess at the structure, which DFT may not use (8 atoms): 12 s on 4 vCPUs (Intel Xeon).", "r²SCAN+rVV10 single point, 6 runs (8 atoms): from 4 s (120 k-points, light settings) to 11 s (120 k-points, spin-polarised, light settings) on 4 vCPUs (AMD EPYC), summing to 42 s.", "r²SCAN+rVV10 single point, 31 runs (spin-polarised): from 4 s (16 atoms, 64 k-points, light settings) to 44 s (32 atoms, 48 k-points, light settings) on 16 vCPUs, summing to 7.0 min.", "r²SCAN+rVV10 relaxation, 16 runs (spin-polarised): from 10 s (8 atoms, 96 k-points, 6 steps) to 87 s (16 atoms, 120 k-points, 10 steps) on 16 vCPUs, summing to 8.5 min.", "r²SCAN+rVV10 single point, 14 runs (spin-polarised): from 42 s (32 atoms, 20 k-points, light settings) to 6.6 min (16 atoms, 240 k-points) on 4 vCPUs (Intel Xeon), summing to 29 min.", "r²SCAN+rVV10 single point, 9 runs (spin-polarised): from 36 s (32 atoms, 60 k-points, light settings) to 6.6 min (32 atoms, 392 k-points) on 16 vCPUs (Intel Xeon), summing to 17 min.", "r²SCAN+rVV10 relaxation, 4 runs (32 atoms, spin-polarised): from 23 s (24 k-points, 2 steps) to 4.3 min (63 k-points, 9 steps) on 16 vCPUs (Intel Xeon), summing to 7.5 min.", "r²SCAN+rVV10 single point with band energies, 3 runs (32 atoms, 120 k-points, spin-polarised): from 78 s (bands at 35 k-points) to 2.9 min (bands at 78 k-points) on 16 vCPUs (Intel Xeon), summing to 6.6 min.", "Together these used 14 vCPU-hours."]}}